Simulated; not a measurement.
{"formula": "LaAlO3", "space_group": "R-3c", "property": "the elastic constants, and the bulk, shear and Young's moduli", "method": {"name": "small strains, starting from the crystal as relaxed in revTPSS", "program": "VASP 6.6.1", "run_in": "revTPSS", "as_run": ["VASP strained the relaxed crystal, in revTPSS."], "in_general": "The cell is strained slightly along each independent direction, its atoms are relaxed, and the elastic constants are read from the stresses, in the ground state's own method and magnetic order. The moduli are Hill's means for a dense polycrystal at 0 K. They say how a perfect crystal gives at first, and nothing of when it yields or breaks. Our DFT code, VASP or ABINIT gives the forces and stresses, and our own scripts fit the constants to them. Outside our DFT code they also relax the atoms, and they correct VASP's stress for its cutoff."}, "notes": ["VASP strained the relaxed crystal, in revTPSS."], "structure": {"cell": {"a": 5.366, "c": 13.11}, "sites": [["La", "6a", 0, 0, 0.25], ["Al", "6b", 0, 0, 0], ["O", "18e", 0.473, 0, 0.25]], "relaxed_in": "revTPSS", "starting_structure": "a measured one from the Crystallography Open Database"}, "values": {"bulk_modulus_in_GPa": 195, "shear_modulus_in_GPa": 109, "Young's_modulus_in_GPa": 275}, "notes_on_the_results": {"notes": ["Elastic constants in GPa (atoms relaxed under strains of about 1%, x along a and y in the plane of a and b): C₁₁ = 345, C₁₂ = 139, C₁₃ = 97.5, C₃₃ = 394, C₄₄ = 122, C₁₄ = 48.8.", "A polycrystal, by Hill's mean: bulk modulus 195 GPa, shear modulus 109 GPa, Young's modulus 275 GPa, Poisson's ratio 0.26."]}, "run_times": {"this_calculation": ["The learned potential PET-OMat, finite-difference Hessian to precondition DFT's relaxation, 5 runs (10 atoms): 8 to 10 s each on 4 vCPUs (AMD EPYC), summing to 48 s.", "VASP, revTPSS relaxation in a fixed cell for the elastic constants, 4 runs (10 atoms, 6×6×6 k-mesh): from 2.9 min (2 steps) to 65 min (14 steps) on 16 vCPUs (AMD EPYC), summing to 2.2 h.", "VASP, revTPSS relaxation in a fixed cell for the elastic constants, unconverged (10 atoms, 6×6×6 k-mesh, 26 steps): 74 min on 16 vCPUs (AMD EPYC).", "VASP, revTPSS single point for the elastic constants (10 atoms, 6×6×6 k-mesh): 3.4 min on 4 vCPUs (Intel Xeon).", "Together these used 56 vCPU-hours."]}}